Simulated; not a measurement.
{"property": "XPS core-level shifts at a defect", "host": "wurtzite AlN", "formula": "AlN", "space_group": "P6_3mc", "defect": "B on a site of Al next to Si on a site of Al", "symbol": "B_Al–Si_Al(+1)", "charge": 1, "series": ["Core-level shifts of B in wurtzite AlN", "Core-level shifts of Si in wurtzite AlN", "Core-level shifts of the host's atoms around a guest on a site of Al next to Si on a site of Al in wurtzite AlN"], "method": "Every value is calculated by DFT, and not measured, in the plane-wave PAW program VASP 6.6.1. The cell has 160 sites, on a lattice from r²SCAN in our DFT code, with one mean-value k-point, a cutoff of 410 eV and the PAW files Al_GW, B_GW, N and Si_GW. The start is the lowest state of this charge in an earlier search of many sites, shapes and spins, in r²SCAN and HSE06. Its relaxation is in the meta-GGA r²SCAN, as a closed shell. That state's bonds, charges and core levels are used to choose at most three atoms, within 5.5 Å of the defect. On that structure, r²SCAN, the screened hybrid HSE06 and the GGA PBEsol give each one's binding energy as the difference of two total energies (ΔSCF), without and with a whole core hole. Its electron leaves the cell, the valence electrons relax, and the atoms and the other core electrons are held. The hole has no spin, and there is no spin–orbit coupling. Such an energy holds a constant of the PAW file, so only its shift is given, from a reference in the same supercell. Our own code aligns each cell with the perfect one by its far atoms' core levels, and takes out the potential of a charged defect's images, as Kumagai and Oba's point charges (Phys. Rev. B 89, 195205) in the crystal's calculated static permittivity. Bader charges are from critic2, with the smooth valence density summed in the whole density's basins, so they can differ from all-electron ones. The warm-ups start from neutral atoms' density, which in a charged cell draws a harmless warning from VASP's mixer (BRMIX).", "definitions": "A positive shift is to a higher binding energy. It's that between two peaks of one sample, with one Fermi level, in the limit of few defects. A defect that moves the Fermi level also moves all the peaks together, which isn't counted. A charged defect's own potential is counted, with no screening by free carriers or by a nearby defect of the other sign. The initial-state part is from the Kohn–Sham core level in the ground state, and the screening part is the rest, which is negative where the electrons screen the hole better than at the reference. The final state is the one that an SCF with a closed shell reached, and there are no satellites, widths or intensities. Few atoms lie beside a dilute defect, so a shift doesn't show that its peak could be seen. A small v is a vacancy.", "lab_check": "This method missed its lab check, whose mark was a mean miss of 25%. On 36 shifts of a host's atom with one or two known bonds changed, r²SCAN's mean miss was 0.63 eV, or 56% of the measured shifts' mean size (59% in HSE06 and 52% in PBEsol). Of the 34 that were measured at 0.3 eV or more, it gave 33 the right sign and 1 almost no shift, but it gave the smaller shift of Si–H in silicon the wrong sign. All are lines of O, C, Si, Ge or As, so no metal's line was checked, and none was measured at a lone defect in a bulk crystal. They are of the same bond at a surface, at an interface or in a film, where its strain, screening and charge differ. Our shift was too large in 13 of the 14 where our defect was charged (mostly O–H), and too small in 15 of the 22 where it was neutral. On 6 shifts between two forms of a guest, mostly in heavily doped or implanted samples, r²SCAN's mean miss was 2.55 eV (89%), with every sign right. Most of that miss is from two shifts in SiO₂ between forms of opposite charge, which it made about 2.5 times too large.", "known_error": "In our tests in r²SCAN, a cell about twice as large moved 35 shifts at 16 charged defects by a mean 0.02 eV (1.5% of their mean size) and at most 0.08, and 12 shifts at 6 neutral ones by a mean 0.04 eV (6%) and at most 0.15, at a deep defect in silicon. A cutoff of 600 eV with harder PAW files for the light elements moved 20 shifts by a mean 0.01 eV (0.7%). Like atoms' core levels in the perfect cells differ by up to 0.04 eV, and mostly by under 0.01, so a shift of under 0.1 eV means little. Searching 61 defects again, with three times the random moves, found a lower state at 7 of their 183 stable charges (4%).", "notes": ["In our test on one pair of gas molecules, the frozen core of this PAW file for B made the B 1s shift 7% larger than all-electron ΔSCF's in PySCF.", "In our tests on a few gas molecules, the frozen core of this PAW file for Si made Si 2p shifts about 10% larger than all-electron ΔSCF's in PySCF with bonds to F or Cl, and about 20% with bonds to O."], "lines": [{"line": "B 1s", "atom": "B1", "which": "the defect's own B", "neighbours_in_r²SCAN": "3 N at 1.55 Å", "Bader_charge_in_r²SCAN_e": 2.15, "against": "the line of B_Al(0) in the same crystal", "shift_eV": {"r²SCAN": 0.65, "HSE06": 0.73, "PBEsol": 0.55}, "agreement_between_methods": "The three methods agree on the sign. They span 0.18 eV, or 28% of their mean size.", "parts_in_r²SCAN_eV": {"initial_state": 0.57, "screening": 0.08}, "alignment_and_images_included_in_r²SCAN_eV": 0.41, "reference_sites_in_r²SCAN": [{"neighbours": "4 N at 1.66 to 1.68 Å", "Bader_charge_e": 2.13}]}, {"line": "Si 2p", "atom": "Si2", "which": "the defect's own Si", "neighbours_in_r²SCAN": "4 N at 1.72 to 1.79 Å", "Bader_charge_in_r²SCAN_e": 3.02, "against": "the line of Si_Al(+1) in the same crystal", "shift_eV": {"r²SCAN": -0.5, "HSE06": -0.5, "PBEsol": -0.46}, "agreement_between_methods": "The three methods agree on the sign. They span 0.04 eV, or 8% of their mean size.", "parts_in_r²SCAN_eV": {"initial_state": -0.5, "screening": 0.0}, "alignment_and_images_included_in_r²SCAN_eV": -0.07, "reference_sites_in_r²SCAN": [{"neighbours": "4 N at 1.78 Å", "Bader_charge_e": 3.02}]}, {"line": "N 1s", "atom": "N6", "which": "the N whose bonds the defect changes most, or one of several such, which is on or near a site of its own, 1.7 Å from the nearest part of the defect", "neighbours_in_r²SCAN": "1 Si at 1.72 Å and 2 Al at 1.88 to 1.89 Å", "Bader_charge_in_r²SCAN_e": -2.27, "against": "the line of N in the perfect crystal", "shift_eV": {"r²SCAN": 0.07, "HSE06": 0.07, "PBEsol": 0.12}, "agreement_between_methods": "The three methods don't settle the sign, as at least one is within 0.1 eV of zero. They span 0.05 eV.", "parts_in_r²SCAN_eV": {"initial_state": 0.25, "screening": -0.18}, "alignment_and_images_included_in_r²SCAN_eV": 0.36, "reference_sites_in_r²SCAN": [{"neighbours": "4 Al at 1.89 to 1.90 Å", "Bader_charge_e": -2.4}]}], "structure_in_r²SCAN": {"shape": "One B lies 0.40 Å from a 4-fold site of Al, with 3 N at 1.55 Å. One Si lies on a 4-fold site of Al, with 4 N at 1.72 to 1.79 Å. Those two atoms are 3.44 Å apart.", "largest_force_eV_per_Å": 0.03, "triplet_above_the_closed_shell_at_this_structure_and_k_point_eV": 5.11, "nearest_and_most_shifted_atoms": {"columns": "atom, x, y and z (Å from the defect's middle), Bader charge (e), and initial-state shift (eV; Al 2p, B 1s, N 1s and Si 2p) from its own site in the perfect crystal, or for one of the defect's own atoms from its reference", "rows": ["B1 1.715 0.111 0.085 +2.15 +0.57", "Si2 -1.715 -0.111 -0.085 +3.02 -0.50", "N3 1.463 -0.038 1.609 -2.35 +1.09", "N4 2.785 -0.817 -0.556 -2.34 +1.17", "N5 1.459 1.503 -0.557 -2.35 +1.18", "N6 -0.344 -0.974 -0.649 -2.27 +0.25", "N7 -1.714 1.590 -0.633 -2.38 +1.12", "N8 -3.217 -0.922 -0.628 -2.38 +1.01", "N9 -1.714 -0.076 1.708 -2.38 +1.06", "Al10 4.504 -0.043 -0.053 +2.40 +0.58", "Al11 2.986 2.603 -0.053 +2.40 +0.54", "Al12 1.417 1.729 2.392 +2.40 +0.52", "Al13 2.972 -0.970 2.392 +2.40 +0.49", "Al14 -0.113 -0.961 2.297 +2.40 +0.89", "Al15 -0.190 -0.975 -2.530 +2.40 +0.23", "Al16 -0.126 2.516 -0.049 +2.40 +0.89"]}, "references": {"B_Al(0)": "One B lies on a 4-fold site of Al, with 4 N at 1.66 to 1.68 Å.", "Si_Al(+1)": "One Si lies on a 4-fold site of Al, with 4 N at 1.78 Å."}, "primitive_cell_Å": ["3.1071 0.0000 0.0000", "-1.5536 2.6908 0.0000", "0.0000 0.0000 4.9789"], "supercell_matrix": [[-4, 0, 0], [1, -2, 2], [2, 5, 0]], "nearest_image_Å": 12.4}, "run_times": ["r²SCAN relaxation in VASP, with core levels and a triplet's single point, 3 runs (160 atoms): 305 to 589 s each on 16 vCPUs (AMD EPYC).", "r²SCAN relaxation of the perfect cell in VASP, with core levels (160 atoms): 205 s on 16 vCPUs (AMD EPYC).", "r²SCAN single point in VASP, and its Bader charges in critic2, 4 runs (160 atoms): 168 to 316 s each on 16 vCPUs (AMD EPYC, Intel Xeon).", "r²SCAN single points without a core hole and with each, in VASP, from a semilocal warm-up, 4 runs (160 atoms): 305 to 612 s each on 16 vCPUs (AMD EPYC, Intel Xeon).", "HSE06 single point without a core hole, in VASP, from a semilocal warm-up, 4 runs (160 atoms): 385 to 627 s each on 16 vCPUs (AMD EPYC, Intel Xeon).", "HSE06 single point with a core hole, in VASP, from a semilocal warm-up, 6 runs (160 atoms): 400 to 710 s each on 16 vCPUs (AMD EPYC, Intel Xeon).", "PBEsol single points without a core hole and with each, in VASP, from a semilocal warm-up, 4 runs (160 atoms): 100 to 324 s each on 16 vCPUs (AMD EPYC, Intel Xeon).", "PBEsol single point without a core hole, in VASP, from a semilocal warm-up (160 atoms): 59 s on 16 vCPUs (Intel Xeon)."]}